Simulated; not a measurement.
{"step": "Ir(EtCp)(chd)* → Ir(EtCp)* + chd*", "covered_by": "CO*, 14 in the cell, or 7.7 a nm²", "abbreviations": {"EtCp": "ethylcyclopentadienyl, C7H9", "chd": "1,3-cyclohexadiene, C6H8"}, "face": "Ir(211)", "about": "Part of a network of reactions for the thermal atomic layer deposition of Ir on itself. The slab was cut from the crystal at rev-vdW-DF2's lattice (a = 3.859 Å), and is 8.5 Å thick, with its lowest 50% of atoms held. It has (111) terraces three atoms wide, between (100) steps. In rev-vdW-DF2's tests of this slab with Cl, CO and an adatom, a finer k-mesh than the energies' moved an energy of adsorption by up to 0.008 eV (0.4%), a wider cell (where the site was the same) by 0.009 eV (0.5%), and more held layers by 0.02 eV (1.2%), where the percentages are of those energies' mean size.", "method": "Plane-wave PAW DFT in our DFT code. rev-vdW-DF2 made the structures and vibrations, from starts that learned potentials proposed, and r²SCAN+rVV10, optB88-vdW and RPBE are single points on those structures. optB88-vdW is close kin to rev-vdW-DF2, so their agreement shows little. RPBE has no dispersion, so it binds large fragments too weakly, to the slab and to each other. A star marks what is adsorbed. Energies are electronic, with no zero-point energy unless they say so. PET-MAD ran with D3 dispersion. The slab is Ir120, with its lowest 60 atoms held, in a cell of 1.82 nm² by 27.5 Å, with a dipole correction. Its k-mesh is 2×2 shifted for structures and 2×2 shifted for energies, which are extrapolated from a Gaussian smearing of 0.2 eV. Each energy had a search for lower electronic states. rev-vdW-DF2's also tested for a magnet, and the other methods have spin only where it found one. In a bond or a structure the slab's atoms are marked (s) and the layer's (l), and z is from the slab's highest atom under the layer alone. Atoms count as bonded within 1.22 times the sum of their covalent radii plus 0.1 Å, and hollows of different stacking aren't told apart. Wavenumbers are with the slab held still, so by the reduced mass the stretch of a bond to one of its atoms is too low, by up to about half where that atom is much the lighter. The layer is held still too, so the stretch of a heavy atom's bond to one of its light atoms can be several times too low. The layer's copies are spectators, and whatever the equation names is added to them. Every structure has that same count, which stay whole on the slab but are arranged anew, and its energy is taken against the layer alone, as its own search arranged it, which needn't be the lowest way. What is added can squeeze the spectators into the rest of a small cell, which can cost more than on a wide face at this coverage. Only a metal atom that is added, bare or in a complex, may bond to spectators, and not if one of its ligands is their like. Any other bond to one counts as another species, and so as another step. Whether such a layer would form, or last at a process's temperature, isn't tested here. Each reactant and product is at its lowest found, in a cell of its own with the whole layer. But Ir(EtCp)(chd)* was sought by landing the free molecule, so a lower form may lie behind a barrier. A path may pass through such a form, and the values still count from the given one.", "the_layer_alone_in_rev-vdW-DF2": {"copies_by_their_bonds": {"C to 1 Ir": 14}}, "search": "The learned potential PET-MAD began 64 scans, tried tops in 32 further arrangements of the spectators, and refined the lowest. Another search began from a low pose of Ir(EtCp)(chd)* that DFT had relaxed. DFT tried only the lowest few paths, and a lower one may exist. Moves between sites, of the spectators too, are taken to be faster than the step.", "known_errors": ["Against 15 barriers of small molecules on Ru, Rh, Ir and NiAl, derived from measurements (three are those of functionals that match molecular beams, one of them RPBE), the mean absolute error was 0.41 eV (46% of the mean size) in rev-vdW-DF2, 0.50 (55%) in r²SCAN+rVV10, 0.35 (39%) in optB88-vdW and 0.16 (18%) in RPBE. On average rev-vdW-DF2 put the 7 from the gas 0.56 eV (77%) too low, the 5 splittings on the surface 0.29 eV (31%) too low and the 3 recombinations 0.28 eV (22%) too high. In rev-vdW-DF2, 29 differences between them of over 0.2 eV (0.87 on average) were 58% off, and 86% had the right sign. So rev-vdW-DF2 missed our pass mark (0.2 eV and 25%, with differences under 50% off and 85% right in sign). RPBE met it. Trends between faces are barely tested. No measured case had a halogen, a precursor or a large ligand, or was on Mo or a silicide.", "In all 26 whole reactions that were checked against tabulated enthalpies (of metal halides, carbonyls and RuO₄), all four methods put the way from the gaseous precursor to the film too far uphill, by a mean 1.6 to 1.9 eV a molecule (47% to 57% of the mean size). Their spread doesn't show this error, and how it's shared among the steps is unknown.", "That check is of clean faces. Among spectators only two values were checked, water's binding among O on Ru and CO's barrier to burning among O on Rh (with 0.44 of a layer, against the measured 0.5), and the mean absolute error was 0.18 eV (20% of the mean size) in rev-vdW-DF2, 0.33 (37%) in r²SCAN+rVV10, 0.18 (21%) in optB88-vdW and 0.27 (30%) in RPBE. These are too few for a pass.", "A lower arrangement may exist. A fragment that is no step's reactant has seldom had such a start.", "Of 161 random states and tops on covered faces, a search twice as long from another seed found one lower by over 0.1 eV for 29 (18%), by 1.12 eV at most, and only a higher one for 25. It found one for 1 of the 2 that had none.", "In 14 random cases with no spin in the narrower cells, VASP's r²SCAN+rVV10 gave the saddles' heights over their two ends within 0.008 eV of this program's on average (1.0% of their mean size), and 0.04 eV at worst."], "outcome": "The top is a saddle that was converged on DFT's forces, with a negative curvature along its mode. DFT relaxations from its two sides gave the structures before and after it. Those could stop at 0.05 eV/Å, so either may be a shelf and no true minimum.", "top_above_the_reactants_eV": {"covered": {"rev-vdW-DF2": 1.7, "r²SCAN+rVV10": 1.8, "optB88-vdW": 1.63, "RPBE": 1.04, "range": "0.76 eV, 49% of their mean size (0.17 eV without RPBE)"}, "clean": {"rev-vdW-DF2": 0.78, "r²SCAN+rVV10": 0.81, "optB88-vdW": 0.73, "RPBE": 0.61}}, "top_above_the_free_molecule_eV": {"covered": {"rev-vdW-DF2": -0.78, "r²SCAN+rVV10": -1.45, "optB88-vdW": -0.79, "RPBE": 3.7, "range": "5.15 eV, 307% of their mean size (0.67 eV without RPBE)", "signs": "differ, but only by RPBE's"}, "clean": {"rev-vdW-DF2": -4.19, "r²SCAN+rVV10": -4.88, "optB88-vdW": -4.11, "RPBE": -1.3}}, "rise_of_the_top_from_the_clean_face_eV": {"rev-vdW-DF2": 3.41, "r²SCAN+rVV10": 3.43, "optB88-vdW": 3.32, "RPBE": 5.0, "range": "1.68 eV, 44% of their mean size (0.11 eV without RPBE)", "signs": "agree"}, "entrance": "PET-MAD pressed the molecule through the layer onto the slab and lifted it off in several ways, and DFT relaxed only the highest point of the lowest one or two, with the height of its centre held and springs that keep its bonds from stretching far, which can raise it. A point whose layer then moved by over 0.8 Å is passed over, so the easiest way in may be lower. It lay 2.1 Å from the slab, and at 0.08 eV against the free molecule in rev-vdW-DF2. So no clear barrier over the gas was seen, but the potential may hide one further in. In rev-vdW-DF2 it takes 0.7 eV/Å to hold it there, so it's on a steep slope, and the top lies elsewhere. The layer moved by up to 0.5 Å in that relaxation, so a point further in may lie higher.", "rates": {"about": "By transition-state theory, at kT/h over the highest in free energy of the top and the two sides, with no tunnelling, diffusion or count of equivalent paths. Where two fragments meet, a constant is per site, and is to be multiplied by both coverages. The adsorbate's atoms vibrate harmonically on a rigid slab, with imaginary modes and those under 50 cm⁻¹ raised to that, which understates the entropy of what is loosely bound. They leave out the layer's own vibrations and the entropy of its arrangements. The products apart have no energy here, so no rise to them is counted.", "°C": [200, 300, 400], "forward": {"rev-vdW-DF2_zero_point_change_to_the_top_eV": -0.1, "rev-vdW-DF2_prefactor_over_the_top_at_300_°C_per_s": "9.6e+13", "log10_rate_constant_per_s": {"rev-vdW-DF2": [-3.2, -0.1, 2.0], "r²SCAN+rVV10": [-4.3, -1.0, 1.3], "optB88-vdW": [-2.4, 0.5, 2.6], "RPBE": [3.9, 5.7, 7.0], "range": [8.2, 6.7, 5.7], "range_without_RPBE": [1.9, 1.5, 1.3]}}, "from_the_gas": {"about": "Of an ideal gas that is trapped at every collision, and then either leaves or takes this step, on 15 sites a nm². It assumes a free way to where the path begins, which may be a ready hole in the layer, so the real chance may be orders of magnitude lower.", "collisions_per_site_and_s_at_10_Pa": [4200.0, 3800.0, 3500.0], "log10_chance_per_collision_if_the_way_in_is_free": {"rev-vdW-DF2": [0.0, -0.1, -0.5], "r²SCAN+rVV10": [0.0, 0.0, 0.0], "optB88-vdW": [0.0, -0.1, -0.4], "RPBE": [-45.6, -38.7, -33.8], "range": [45.6, 38.7, 33.8], "range_without_RPBE": [0.0, 0.1, 0.5]}}}, "in_rev-vdW-DF2": {"apart": {"Ir(EtCp)(chd)*": "Ir to 5 Ir; C to 1 Ir (×5)"}, "along_the_path": {"before": {"eV_against_the_top_on_the_structures_mesh": -0.16, "parting_Ir1–C20_Å": 2.5, "bonded": "Ir to 5 Ir; C to 1 Ir (×4); H to 1 Ir"}, "top": {"eV_against_the_top_on_the_structures_mesh": 0.0, "parting_Ir1–C20_Å": 2.58, "bonded": "Ir to 5 Ir; C to 1 Ir (×3); H to 1 Ir"}, "after": {"eV_against_the_top_on_the_structures_mesh": -0.29, "parting_Ir1–C20_Å": 2.88, "bonded": "Ir to 5 Ir; C to 1 Ir (×4); H to 1 Ir"}}, "at_the_top": {"bonds_to_the_slab_Å": {"Ir1–Ir(s)": [2.59, 2.63, 2.63, 2.7, 2.78], "C18–Ir(s)": [2.2], "C22–Ir(s)": [2.13], "H28–Ir(s)": [1.87], "C30–Ir(s)": [2.23]}, "own_bonds_Å": {"C2–C6": 1.54, "C6–C9": 1.49, "C9–C10": 1.42, "C10–C12": 1.39, "Ir1–C14": 2.18, "C12–C14": 1.46, "Ir1–C16": 2.41, "C9–C16": 1.43, "C14–C16": 1.45, "C18–C20": 1.46, "Ir1–H21": 1.85, "C20–H21": 1.14, "C20–C22": 1.46, "C22–C24": 1.52, "C24–C27": 1.52, "C27–H28": 1.15, "C18–C30": 1.43, "C27–C30": 1.51}, "bader_charge_e": 0.31, "bader_charges_e": {"Ir1": 0.16, "C2": 0.04, "C6": 0.06, "C9": -0.02, "C10": -0.04, "C12": -0.04, "C14": -0.13, "C16": -0.11, "C18": -0.07, "C20": -0.13, "C22": -0.07, "C24": 0.05, "C27": 0.01, "C30": -0.08}, "work_function_eV": {"the_layer_alone": 6.36, "with_it": 5.35}, "wavenumbers_cm-1": "34 52 67 78 98 106 114 123 125 132 145 156 190 212 232 256 285 318 357 387 396 439 495 529 546 579 595 668 707 761 773 779 799 808 818 820 826 856 864 890 898 909 943 962 974 1006 1010 1013 1031 1037 1061 1067 1085 1119 1180 1199 1219 1224 1235 1244 1283 1290 1304 1311 1322 1338 1355 1359 1406 1416 1420 1431 1442 1445 1461 1485 2350 2387 2897 2947 2952 2955 2966 2991 3026 3032 3048 3068 3095 3109 3155 3168 3206", "to_the_nearest_spectators_Å": ["H19–C(l) 2.22", "H17–O(l) 2.25", "H13–O(l) 2.29"], "structure_Å": "Ir1 0.00 0.00 0.76; C2 1.26 2.58 5.45; H3 2.05 3.19 5.91; H4 0.69 2.09 6.24; H5 0.59 3.25 4.89; C6 1.90 1.53 4.51; H7 2.49 2.07 3.75; H8 2.59 0.90 5.08; C9 0.86 0.67 3.86; C10 0.64 -0.69 4.18; H11 1.27 -1.28 4.85; C12 -0.46 -1.16 3.48; H13 -0.88 -2.16 3.51; C14 -1.01 -0.06 2.69; H15 -2.09 0.05 2.57; C16 -0.14 1.07 2.92; H17 -0.42 2.10 2.73; C18 3.52 -0.44 1.85; H19 3.43 0.56 2.26; C20 2.29 -1.04 1.35; H21 1.39 -0.54 1.86; C22 2.19 -2.49 1.28; H23 1.16 -2.85 1.26; C24 3.03 -3.21 2.32; H25 2.55 -3.03 3.30; H26 3.00 -4.30 2.16; C27 4.47 -2.72 2.37; H28 5.10 -3.41 1.71; H29 4.97 -2.99 3.32; C30 4.67 -1.24 2.12; H31 5.50 -0.77 2.65; Ir(s) -0.10 1.33 -1.51; Ir(s) 0.41 -1.36 -1.54; Ir(s) 2.30 0.39 -0.76; Ir(s) -2.27 0.87 -0.12; Ir(s) -1.71 -1.79 -0.11; Ir(s) 4.73 -0.52 0.01; Ir(s) 2.81 -2.32 -0.75; Ir(s) 5.26 -3.18 -0.15; C(l) 4.82 2.21 1.75; O(l) 1.29 3.49 2.27; O(l) -0.39 -4.31 2.89"}}, "notes": ["The clean face's top is no saddle.", "In RPBE the reactant lies above the free molecule at this structure, so barriers and rates from that state mean little there."], "doubts": ["Some of these results are doubtful; see the notes after them."], "notes_on_the_results": {"doubts": ["Ir(EtCp)(chd)* has a ring that lies on the surface, and holds its Ir by only one carbon, so it's well on the way to splitting.", "Ir(EtCp)(chd)* on the clean face has a ring that lies on the slab, and holds its Ir by only one carbon, so it's well on the way to splitting.", "On a rigid slab the saddle has no imaginary mode, so its lowest one is left out of the rates."]}, "run_times": ["a search for a fragment's layers with the learned potential PET-MAD (196 atoms): 5,091 s on 16 vCPUs (AMD EPYC).", "anneals by molecular dynamics, and relaxations with a learned potential, and not DFT (148 atoms): 40 s on one shared H100.", "relaxations with a learned potential, and not DFT (148 atoms): 1 s on one shared H100.", "rev-vdW-DF2 relaxation of a slab in our DFT code, 4 runs (148 atoms): 504 to 1,521 s each on 16 vCPUs (AMD EPYC, Intel Xeon).", "rev-vdW-DF2 single point on a slab in our DFT code, with a search for lower electronic states, 4 runs (148 to 179 atoms): 121 to 1,241 s each on 16 vCPUs (AMD EPYC, Intel Xeon).", "a search for a fragment's poses with the learned potential PET-MAD (151 atoms): 2,101 s on 16 vCPUs (AMD EPYC).", "a search for a step's saddles with the learned potential PET-MAD, 3 runs (151 to 179 atoms): 3,700 to 8,267 s each on 16 vCPUs (AMD EPYC, Intel Xeon).", "a search for a fragment's poses among spectators with the learned potential PET-MAD (179 atoms): 3,012 s on 16 vCPUs (Intel Xeon).", "rev-vdW-DF2 search for a saddle and its ends in our DFT code, with the learned potential PET-MAD choosing the steps, 2 runs (179 atoms): 2,290 to 4,373 s each on 16 vCPUs (AMD EPYC, Intel Xeon).", "r²SCAN+rVV10 single point on a slab in our DFT code, with a search for lower electronic states, 2 runs (148 to 179 atoms): 468 to 659 s each on 16 vCPUs (Intel Xeon).", "optB88-vdW single point on a slab in our DFT code, with a search for lower electronic states, 2 runs (148 to 179 atoms): 105 to 381 s each on 16 vCPUs (AMD EPYC, Intel Xeon).", "RPBE single point on a slab in our DFT code, with a search for lower electronic states, 2 runs (148 to 179 atoms): 102 to 104 s each on 16 vCPUs (Intel Xeon).", "rev-vdW-DF2 force constants of an adsorbate by finite differences in our DFT code, 6 runs (179 atoms): 1,523 to 3,754 s each on 16 vCPUs (AMD EPYC, Intel Xeon)."]}